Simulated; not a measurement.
{"step": "PO* → O* + P*", "face": "γ-TiAl(110)", "about": "Part of a survey of atoms and small clusters of C, B, Si and P, some with N or O, which a precursor or co-reactant might leave in the thermal atomic layer deposition of TiAl on itself. The slab was cut from the crystal at rev-vdW-DF2's lattice (a = 2.808, c = 4.064 Å), and is 8.4 Å thick, with its lowest 57% of atoms held and Al outermost. Its indices are those of the usual four-atom cell, whose a is √2 times that one. In rev-vdW-DF2 it had the lowest surface energy, by only 1 to 3%, of 8 endings of 5 low-index faces that aren't polar, each in its smallest cell, at chemical potentials midway between those of the film's equilibria with its two neighbouring solids. In rev-vdW-DF2's tests of this slab with Cl, CO and an adatom, a finer k-mesh than the energies' moved an energy of adsorption by up to 0.02 eV (1.3%), a wider cell (where the site was the same) by 0.02 eV (1.4%), and more held layers by 0.09 eV (6.0%), where the percentages are of those energies' mean size. The film is taken to be this form of the crystal, though it may grow in another, or be amorphous. The clean slab has no moment in rev-vdW-DF2, but r²SCAN+rVV10 has a magnetic state that is 5 meV an atom lower, which isn't used.", "method": "Plane-wave PAW DFT in our DFT code. rev-vdW-DF2 made the structures and vibrations, from starts that learned potentials proposed, and r²SCAN+rVV10, optB88-vdW and RPBE are single points on those structures. optB88-vdW is close kin to rev-vdW-DF2, so their agreement shows little, and RPBE has no dispersion, so it binds large fragments too weakly. A star marks what is adsorbed. Each fragment is alone in its cell on a clean face, where a film that grows is crowded and rough. Energies are electronic, with no zero-point energy unless they say so. The slab is Al48Ti36, with its lowest 48 atoms held, in a cell of 1.37 nm² by 22.5 Å, with a dipole correction. Its k-mesh is 2×2 shifted for structures and 3×3 for energies, which are extrapolated from a Gaussian smearing of 0.2 eV. Each energy had a search for lower electronic states. rev-vdW-DF2's also tested for a magnet, and the other methods have spin only where it found one. Wavenumbers are with the slab held still, so by the reduced mass the stretch of a bond to one of its atoms is too low, by up to about half where that atom is much the lighter. Reactants and products are each at their lowest found, and apart, from runs that aren't among those timed here. Atoms count as bonded within 1.22 times the sum of their covalent radii plus 0.1 Å, and hollows of different stacking aren't told apart.", "search": "The learned potential PET-MAD began 18 scans and 40 guesses with the bonds half made, and refined the lowest, which it also tried at 24 other places. Another learned potential climbed from 32 copies of the lowest tops. DFT tried 3 of the lowest paths, and a lower one may exist. Moves between sites and conformers are taken to be faster than the step. One calculator jumped between all these structures, which is the likely cause of any warning on its trajectory's energy.", "known_errors": ["Against 15 barriers of small molecules on Ru, Rh, Ir and NiAl, derived from measurements (three are those of functionals that match molecular beams, one of them RPBE), the mean absolute error was 0.41 eV (46% of the mean size) in rev-vdW-DF2, 0.50 (55%) in r²SCAN+rVV10, 0.35 (39%) in optB88-vdW and 0.16 (18%) in RPBE. On average rev-vdW-DF2 put the 7 from the gas 0.56 eV (77%) too low, the 5 splittings on the surface 0.29 eV (31%) too low and the 3 recombinations 0.28 eV (22%) too high. In rev-vdW-DF2, 29 differences between them of over 0.2 eV (0.87 on average) were 58% off, and 86% had the right sign. So rev-vdW-DF2 missed our pass mark (0.2 eV and 25%, with differences under 50% off and 85% right in sign). RPBE met it. Trends between faces are barely tested. No measured case had a halogen, a precursor or a large ligand, or was on Mo or a silicide.", "No measured case had B, Si, P, a bare cluster or a C–C scission, and the error in an energy of formation grows with each atom.", "A random 162 steps were searched again on PET-MAD alone, about three times as hard and from another seed. In rev-vdW-DF2 its top was over 0.1 eV lower (about 14% of a typical barrier) in 24, and that much higher in 11. Only 10 of the lower ones were converged saddles that lead to the products, and those were at most 0.5 eV lower.", "As a test of the program alone, VASP made r²SCAN+rVV10 single points on the same structures for 1099 steps of smaller fragments without spin. Its barriers differed from our DFT code's by a mean 0.004 eV (0.6% of their mean size), and by at most 0.03."], "outcome": "The top is a saddle that was converged on DFT's forces, with a negative curvature along its mode. DFT relaxations from its two sides gave the structures before and after it. Those could stop at 0.05 eV/Å, so either may be a shelf and no true minimum.", "top_above_the_reactants_eV": {"rev-vdW-DF2": 0.03, "r²SCAN+rVV10": 0.04, "optB88-vdW": 0.02, "RPBE": 0.02, "range": "0.02 eV, of values near zero (0.02 eV without RPBE)"}, "reaction_energy_eV": {"rev-vdW-DF2": -1.97, "r²SCAN+rVV10": -2.14, "optB88-vdW": -1.99, "RPBE": -1.94, "range": "0.20 eV, 10% of their mean size (0.17 eV without RPBE)", "signs": "agree"}, "rates": {"about": "By transition-state theory, at kT/h over the highest in free energy of the top and the two sides, with no tunnelling, diffusion or count of equivalent paths. Where two fragments meet, a constant is per site, and is to be multiplied by both coverages. The adsorbate's atoms vibrate harmonically on a rigid slab, with imaginary modes and those under 50 cm⁻¹ raised to that, which understates the entropy of what is loosely bound.", "°C": [200, 300, 400], "forward": {"rev-vdW-DF2_zero_point_change_to_the_top_eV": -0.02, "rev-vdW-DF2_prefactor_over_the_top_at_300_°C_per_s": "5.6e+12", "log10_rate_constant_per_s": {"rev-vdW-DF2": [12.7, 12.7, 12.7], "r²SCAN+rVV10": [12.5, 12.6, 12.6], "optB88-vdW": [12.7, 12.7, 12.7], "RPBE": [12.7, 12.7, 12.7], "range": [0.2, 0.1, 0.1], "range_without_RPBE": [0.2, 0.1, 0.1]}}, "backward": {"rev-vdW-DF2_zero_point_change_to_the_top_eV": -0.02, "rev-vdW-DF2_prefactor_over_the_top_at_300_°C_per_s": "4.2e+12", "log10_rate_constant_per_s": {"rev-vdW-DF2": [-8.5, -4.8, -2.2], "r²SCAN+rVV10": [-10.5, -6.4, -3.6], "optB88-vdW": [-8.6, -4.9, -2.3], "RPBE": [-8.2, -4.5, -1.9], "range": [2.3, 1.9, 1.7], "range_without_RPBE": [2.0, 1.6, 1.4]}}}, "in_rev-vdW-DF2": {"apart": {"PO*": "O to 1 Al and 2 Ti; P to 2 Al and 1 Ti", "O*": "O to 2 Al and 2 Ti", "P*": "P to 2 Al and 2 Ti"}, "along_the_path": {"before": {"eV_against_the_top_on_the_structures_mesh": -0.02, "parting_O1–P2_Å": 1.79, "bonded": "O to 1 Al and 2 Ti; P to 2 Al and 1 Ti"}, "top": {"eV_against_the_top_on_the_structures_mesh": 0.0, "parting_O1–P2_Å": 1.93, "bonded": "O to 1 Al and 2 Ti; P to 2 Al and 1 Ti"}, "after": {"eV_against_the_top_on_the_structures_mesh": -0.9, "parting_O1–P2_Å": 2.98, "bonded": "O to 1 Al and 2 Ti; P to 2 Al and 1 Ti"}}, "at_the_top": {"bonds_to_the_slab_Å": {"O1–Al(s)": [1.84], "O1–Ti(s)": [2.03, 2.24], "P2–Al(s)": [2.35, 2.57], "P2–Ti(s)": [2.48]}, "own_bonds_Å": {"O1–P2": 1.93}, "bader_charge_e": -2.27, "bader_charges_e": {"O1": -1.44, "P2": -0.83}, "work_function_eV": {"clean": 4.29, "with_it": 4.35}, "d_band_centre_of_the_bonded_atoms_when_clean_eV": 1.13, "largest_move_of_a_slab_atom_Å": 0.48, "wavenumbers_cm-1": "206i 170 212 283 311 451", "structure_Å": "O1 0.00 0.00 0.33; P2 1.24 1.22 1.16; Ti(s) 0.56 -1.20 -1.20; Ti(s) 0.56 1.53 -1.20; Al(s) -1.82 0.15 0.16; Al(s) 3.06 0.12 0.18; Al(s) 2.73 2.96 0.00"}}, "run_times": ["a search for a fragment's poses with the learned potential PET-MAD (86 atoms): 191 s on 16 vCPUs (AMD EPYC).", "a search for a step's saddles with the learned potential PET-MAD (86 atoms): 902 s on 16 vCPUs (AMD EPYC).", "rev-vdW-DF2 search for a saddle and its ends in our DFT code, with the learned potential PET-MAD choosing the steps, 2 runs (86 atoms): 294 to 418 s each on 16 vCPUs (AMD EPYC).", "rev-vdW-DF2 relaxation of a slab in our DFT code (84 atoms): 24 s on 16 vCPUs (AMD EPYC).", "rev-vdW-DF2 single point on a slab in our DFT code, with a search for lower electronic states, 3 runs (84 to 86 atoms): 16 to 273 s each on 16 vCPUs (AMD EPYC).", "r²SCAN+rVV10 single point on a slab in our DFT code, with a search for lower electronic states, 2 runs (84 to 86 atoms): 80 to 142 s each on 16 vCPUs (AMD EPYC).", "optB88-vdW single point on a slab in our DFT code, with a search for lower electronic states, 2 runs (84 to 86 atoms): 35 to 52 s each on 16 vCPUs (AMD EPYC, Intel Xeon).", "RPBE single point on a slab in our DFT code, with a search for lower electronic states, 2 runs (84 to 86 atoms): 23 to 62 s each on 16 vCPUs (AMD EPYC, Intel Xeon).", "searches for saddles and their ends with a learned potential, and not DFT (86 atoms): 17 s on one shared H100.", "rev-vdW-DF2 force constants of an adsorbate by finite differences in our DFT code (86 atoms): 189 s on 16 vCPUs (Intel Xeon)."]}